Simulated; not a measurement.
{"formula": "C12H22Se2Si2", "space_group": "P-1", "property": "effective masses", "method": {"name": "r²SCAN+rVV10 without spin–orbit coupling or phonons, as the bare bands' conductivity masses, averaged over each edge's carriers at 300 K", "program": "The DFT code and BoltzTraP2 26.3.1"}, "notes": ["A carrier's mass is the harmonic mean over directions.", "The distance to the next band is the least at one k-point, among the states within 0.1 eV of the edge.", "Values are capped at 50 mₑ. A heavier mass is only rough, and the interpolation's noise can make it far too light.", "Coordinates of k are in the reciprocal axes of the conventional cell.", "The remaining notes are on the crystal's structure and ground state.", "In a crystal of molecules, the gap in r²SCAN+rVV10 was typically 35 to 45% narrower than by G₀W₀ in our tests."], "values": {"electron_mass_mₑ": 8.0, "electron_masses_by_direction_mₑ": {"at 9° from the normal to the bc plane": 4.7, "at 9° from b": 11, "at 6° from the normal to the ab plane": 16}, "electron_density_of_states_mass_mₑ": 7.5, "effective_density_of_conduction_states_at_300_K_per_cm3": 5.2e+20, "conduction_bottom_at": "near k = (0.45, 0.38, −0.29)", "distance_to_the_next_conduction_band_eV": 0.1, "hole_mass_mₑ": 6.1, "hole_masses_by_direction_mₑ": {"at 7° from c": 3.1, "at 7° from the normal to the bc plane": 6.4, "at 4° from the normal to the ac plane": "over 50"}, "hole_density_of_states_mass_mₑ": 7.0, "effective_density_of_valence_states_at_300_K_per_cm3": 4.7e+20, "valence_top_at": "Γ", "distance_to_the_next_valence_band_eV": 0.05}, "structure": {"cell": {"a": 5.998, "b": 7.051, "c": 10.027, "alpha": 71.2, "beta": 89.48, "gamma": 87.28}, "sites": [["Si", "2i", 0.1323, 0.1717, 0.2158], ["C", "2i", 0.0965, 0.491, 0.3746], ["C", "2i", 0.1218, 0.4316, 0.6254], ["C", "2i", 0.1782, 0.8292, 0.7842], ["C", "2i", 0.2173, 0.4221, 0.5006], ["C", "2i", 0.2468, 0.125, 0.0554], ["C", "2i", 0.2521, -0.0077, 0.3821], ["H", "2i", 0.2312, 0.98, 0.7731], ["H", "2i", 0.1626, 0.2273, 0.9617], ["H", "2i", 0.2186, 0.3798, 0.7223], ["H", "2i", 0.2453, 0.7264, 0.8835], ["H", "2i", 0.2517, 0.7836, 0.6986], ["H", "2i", 0.2019, 0.0383, 0.4725], ["H", "2i", 0.1925, 0.8421, 0.3993], ["H", "2i", 0.2155, -0.0288, 0.0602], ["H", "2i", 0.3871, 0.3618, 0.5011], ["H", "2i", 0.4262, 0.1441, 0.0448], ["H", "2i", 0.4341, -0.0152, 0.3787], ["Se", "2i", 0.2368, 0.4901, 0.2009]], "relaxed_in": "r²SCAN+rVV10", "starting_structure": "a measured one from the Crystallography Open Database"}, "ground_state": {"method": "r²SCAN+rVV10", "program": "dft", "energy_above_hull_meV_per_atom": 96, "magnetic_order": "none"}, "notes_on_the_results": {"notes": ["Holes, whose edge lies at Γ: 3.06 mₑ at 7° from c, 6.36 at 7° from the normal to the bc plane and 92 at 4° from the normal to the ac plane, with a harmonic mean of 6.06. Their density-of-states mass, with all bands and valleys, is 7.01 mₑ. At the edge's own wavevector, the next band lies 0.25 eV lower. Among the states within 0.1 eV of the edge, that vertical distance falls to about 0.05 eV.", "The remaining notes are on the crystal's structure and ground state.", "Its volume ends 6% smaller than in the measured structure from which it began. The calculation leaves out thermal and zero-point expansion."], "on_the_method": {"known_error": "We have no test on crystals of molecules or on bands as narrow as its electrons' and holes', whose masses depend strongly on the functional, and whose real carriers often hop as small polarons."}}, "run_times": {"this_property": ["r²SCAN+rVV10 single point with band energies, 6 runs (38 atoms, 24 k-points): from 8 s (bands at 1 k-point) to 23 s (bands at 320 k-points) on 16 vCPUs (AMD EPYC), summing to 1.7 min.", "BoltzTraP2, band interpolation and Boltzmann transport (38 atoms, 4 bands, 560 irreducible k-points): 8 s on 4 vCPUs (AMD EPYC).", "Together these used 27 vCPU-minutes."]}}